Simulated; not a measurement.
{"formula": "Ca12Al14O33", "space_group": "I-4", "property": "formation and cohesive energy", "units": {"formation energy": "eV per atom", "cohesive energy": "eV per atom"}, "notes": ["These energies are for 0 K, without zero-point motion, and without spin–orbit coupling unless their method names it.", "The starting structure is a calculated one from the Alexandria database, with 59 atoms in the primitive cell.", "The real crystal has an extra oxide ion in a sixth of its cages, at random. This is an ordered model of it.", "A method without structure_from relaxed the crystal itself. Its time sums all of its runs on this crystal, with any search of magnetic orders. A method with structure_from starts from that ground state, whose runs its time leaves out, and so does one with relaxed_again_from, which then relaxes the crystal by its own method. Runs on elements and free atoms, which many crystals share, are mostly left out too. Machines differ, so like runs' times can differ severalfold. K-points are counted before symmetry."], "calculated": {"the local density approximation": [{"method": "LDA", "program": "our DFT code", "notes": ["Its PAW files were made for PBE, and in tests two programs' LDA formation energies typically differed by 0.01 eV per atom, and by 0.02 in oxides."], "values": {"formation energy": -3.353}, "vCPU_hours": 0.37, "longest_run": "Our DFT code, LDA single point with band energies (59 atoms, 16 k-points, bands at 3 k-points): 27 s on 4 vCPUs (AMD EPYC)"}], "GGAs": [{"method": "BLYP", "program": "our DFT code", "values": {"formation energy": -3.286}, "vCPU_hours": 0.52, "longest_run": "Our DFT code, BLYP single point (59 atoms, 45 k-points): 32 s on 16 vCPUs (AMD EPYC)"}, {"method": "PBE", "program": "VASP 6.6.1", "values": {"formation energy": -3.03}}, {"method": "PBE", "program": "our DFT code", "values": {"formation energy": -3.024}, "vCPU_hours": 0.51, "longest_run": "Our DFT code, PBE relaxation (59 atoms, 16 k-points, 5 steps): 28 s on 16 vCPUs (AMD EPYC)"}, {"method": "PBEsol", "program": "our DFT code", "values": {"formation energy": -3.072}, "vCPU_hours": 0.46, "longest_run": "Our DFT code, PBEsol single point (59 atoms, 4×4×4 k-mesh): 40 s on 16 vCPUs (AMD EPYC)"}, {"method": "PBEsol", "program": "VASP 6.6.1", "values": {"formation energy": -3.083}}, {"method": "revPBE", "program": "our DFT code", "values": {"formation energy": -2.886}, "vCPU_hours": 0.33, "longest_run": "Our DFT code, revPBE single point (59 atoms, 16 k-points, spin-polarised): 17 s on 16 vCPUs (Intel Xeon)"}, {"method": "RPBE", "program": "our DFT code", "values": {"formation energy": -2.874}, "vCPU_hours": 0.49, "longest_run": "Our DFT code, RPBE single point (59 atoms, 45 k-points): 33 s on 16 vCPUs (AMD EPYC)"}], "GGAs with dispersion forces": [{"method": "BEEF-vdW", "program": "VASP 6.6.1", "values": {"formation energy": -3.097}}, {"method": "optB86b-vdW", "program": "VASP 6.6.1", "values": {"formation energy": -3.205}}, {"method": "optB88-vdW", "program": "VASP 6.6.1", "values": {"formation energy": -3.333}}, {"method": "PBE+D3", "program": "our DFT code", "values": {"formation energy": -3.07}, "vCPU_hours": 0.62, "longest_run": "Our DFT code, PBE+D3 single point (59 atoms, 45 k-points): 72 s on 16 vCPUs (Intel Xeon)"}, {"method": "rev-vdW-DF2", "program": "VASP 6.6.1", "values": {"formation energy": -3.205}}, {"method": "revPBE+D3", "program": "our DFT code", "values": {"formation energy": -2.975}, "vCPU_hours": 0.46, "longest_run": "Our DFT code, revPBE+D3 single point (59 atoms, 16 k-points, spin-polarised): 33 s on 16 vCPUs (Intel Xeon)"}, {"method": "rVV10", "program": "VASP 6.6.1", "values": {"formation energy": -3.232}}, {"method": "vdW-DF-cx", "program": "VASP 6.6.1", "values": {"formation energy": -3.134}}, {"method": "vdW-DF2", "program": "VASP 6.6.1", "values": {"formation energy": -3.456}}, {"method": "vdW-DF3-opt2", "program": "VASP 6.6.1", "values": {"formation energy": -3.235}}], "meta-GGAs": [{"method": "LAK", "program": "VASP 6.6.1", "values": {"formation energy": -3.307}}, {"method": "MS2", "program": "VASP 6.6.1", "values": {"formation energy": -3.124}}, {"method": "revTPSS", "program": "VASP 6.6.1", "notes": ["In our tests this functional took one or more elements, which it isn't run on, to energies that seem too low by over 0.1 eV per atom. A compound could do the same."], "values": {"formation energy": -3.06}}, {"method": "r²SCAN", "program": "our DFT code", "values": {"formation energy": -3.296, "cohesive energy": 6.16}, "vCPU_hours": 0.51, "longest_run": "Our DFT code, r²SCAN single point with band energies (59 atoms, 16 k-points, bands at 14 k-points): 29 s on 16 vCPUs (AMD EPYC)"}, {"method": "r²SCAN", "program": "VASP 6.6.1", "values": {"formation energy": -3.31, "cohesive energy": 6.16}}, {"method": "r²SCAN", "program": "ABINIT 10.8.3", "notes": ["With this program's PAW files, the formation energies of some oxides, nitrides and fluorides lay 0.04 to 0.07 eV per atom from another program's in tests."], "values": {"formation energy": -3.287}}, {"method": "r²SCAN+D3", "program": "our DFT code", "values": {"formation energy": -3.321}, "vCPU_hours": 0.54, "longest_run": "Our DFT code, r²SCAN+D3 single point with band energies (59 atoms, 16 k-points, bands at 14 k-points): 38 s on 16 vCPUs (AMD EPYC)"}, {"method": "r²SCAN+D4", "program": "our DFT code", "values": {"formation energy": -3.318}, "vCPU_hours": 0.42, "longest_run": "Our DFT code, r²SCAN+D4 single point (59 atoms, 16 k-points, spin-polarised): 22 s on 16 vCPUs (Intel Xeon)"}, {"method": "r²SCAN+rVV10", "program": "our DFT code", "values": {"formation energy": -3.324, "cohesive energy": 6.26}, "vCPU_hours": 0.46, "longest_run": "Our DFT code, r²SCAN+rVV10 single point with band energies (59 atoms, 16 k-points, bands at 14 k-points): 29 s on 16 vCPUs (Intel Xeon)"}, {"method": "SCAN", "program": "VASP 6.6.1", "values": {"formation energy": -3.336}}], "hybrid functionals": [{"method": "B3LYP", "program": "our DFT code", "values": {"formation energy": -3.426}, "vCPU_hours": 2.0, "longest_run": "Our DFT code, B3LYP single point (59 atoms, 16 k-points): 1.9 min on 32 vCPUs (Intel Xeon)"}, {"method": "HSE06", "program": "our DFT code", "values": {"formation energy": -3.141}, "vCPU_hours": 1.6, "longest_run": "Our DFT code, HSE06 relaxation (59 atoms, 2×2×2 k-mesh, 4 steps): 52 s on 32 vCPUs (Intel Xeon)"}, {"method": "HSE06", "program": "VASP 6.6.1", "values": {"formation energy": -3.142}}, {"method": "HSE06+D3", "program": "our DFT code", "values": {"formation energy": -3.186}, "vCPU_hours": 1.7, "longest_run": "Our DFT code, HSE06+D3 relaxation (59 atoms, 2×2×2 k-mesh, 5 steps): 72 s on 32 vCPUs (AMD EPYC)"}, {"method": "HSEsol", "program": "our DFT code", "values": {"formation energy": -3.206}, "vCPU_hours": 6.6, "longest_run": "Our DFT code, HSEsol single point (59 atoms, 16 k-points): 5.7 min on 32 vCPUs (Intel Xeon)"}, {"method": "PBE0", "program": "our DFT code", "values": {"formation energy": -3.16}, "vCPU_hours": 2.0, "longest_run": "Our DFT code, PBE0 single point (59 atoms, 16 k-points): 1.8 min on 32 vCPUs (Intel Xeon)"}, {"method": "r²SCAN0", "program": "our DFT code", "values": {"formation energy": -3.343}, "vCPU_hours": 1.5, "longest_run": "Our DFT code, r²SCAN0 single point (59 atoms, 16 k-points): 57 s on 32 vCPUs (AMD EPYC)"}, {"method": "r²SCANh", "program": "our DFT code", "values": {"formation energy": -3.316}, "vCPU_hours": 1.9, "longest_run": "Our DFT code, r²SCANh single point (59 atoms, 16 k-points): 97 s on 32 vCPUs (Intel Xeon)"}]}, "without_a_value": [{"methods": ["AM05 in VASP"], "why": "It ran, and gave no value of this that we count. Its report says: Elemental O couldn't be calculated in AM05, so there is no formation energy."}, {"methods": ["r²SCAN-L in VASP"], "why": "Our set-up doesn't run it."}, {"methods": ["OFR2 in VASP"], "why": "Our set-up doesn't run it."}]}